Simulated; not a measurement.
{"formula": "Mg6PdAu", "space_group": "I4/mmm", "property": "Mössbauer parameters", "of": {"nucleus": "197Au"}, "method": {"name": "r²SCAN", "program": "dft", "known_error": "Those of linear gold(I) were 11 to 38% too small, and those of square-planar gold(III) up to 1.9 mm/s off, most of all where the measured one is near zero."}, "notes": ["Spin–orbit coupling is left out, which can move the gradients at and beside Au. In our tests it moved some heavy elements' by next to nothing, and Bi's in Bi₂Se₃ by over half.", "The line was fitted to shifts from −1.47 to +2.45 mm/s, so one outside that range may be further off."], "structure": {"cell": {"a": 4.707, "c": 13.873}, "sites": [["Mg", "4e", 0, 0, 0.2474], ["Mg", "8g", 0, 0.5, 0.1067], ["Pd", "2a", 0, 0, 0], ["Au", "2b", 0, 0, 0.5]], "relaxed_in": "r²SCAN", "starting_structure": "a calculated one from the Alexandria database"}, "values": {"sites": {"Au": {"isomer_shift_mm_per_s": null, "quadrupole_splitting_mm_per_s": 0.52, "Vzz_1e21_V_per_m2": 4.92, "asymmetry": 0, "Vzz_axis": "along c"}}}, "ground_state": {"method": "r²SCAN", "program": "dft", "energy_above_hull_meV_per_atom": 70, "magnetic_order": "none"}, "notes_on_the_results": {"notes": ["The parameters are for atoms at rest. Velocities are for the γ ray of 77.3 keV. The splitting has the sign of eQVzz, for the ground level's tabulated quadrupole moment Q of +547 mb (Stone, IAEA, INDC(NDS)-0833, 2021).", "At Au the isomer shift comes out as +4.23 mm/s.", "By Löwdin's projections in the DFT code, Au's d orbitals hold 9.83 electrons, and dxy + dx²−y² − (dxz + dyz)/2 − dz² is −0.01, with z along the axis of Vzz. These counts move charge from anions to cations, so they compare only between sites with like neighbours, and to about 0.03 electron. A positive imbalance makes Vzz more positive, but uneven p orbitals, which aren't counted, often outweigh it.", "The isomer shift is against a source in Pt, from the density at the nucleus by a straight line that is fitted to the measured shifts of 12 sites. It misses those by nearly a fifth of their range, so the shift isn't given as a value."]}, "run_times": {"this_property": ["r²SCAN single point with electric field gradients (8 atoms, 2,700 k-points): 96 s on 4 vCPUs (Intel Xeon).", "r²SCAN single point with electric field gradients on a coarser k-mesh as a check (8 atoms, 1,200 k-points): 15 s on 4 vCPUs (Intel Xeon).", "r²SCAN single point (8 atoms, 576 k-points): 22 s on 4 vCPUs (AMD EPYC).", "Together these used 8.9 vCPU-minutes."]}}